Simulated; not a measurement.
{"formula": "Ru2Ge3", "space_group": "Pbcn", "property": "refractive index and optical absorption", "method": {"name": "r²SCAN by independent particles, moved to HSE06's gap, without excitons, local fields, phonons or spin–orbit coupling", "program": "dft", "known_error": "In our tests on 54 crystals with direct gaps over 1.2 eV, it missed the refractive index measured below the gap by 3% on average, while Abbe numbers were about a quarter too high, and absorption near the edge was often only half the measured."}, "notes": ["The onsets share the error of HSE06's gap. In our tests on 13 compounds of Ru, Rh or Os without moments, to which it gave under 2.3 eV, HSE06's gap was always wider than the measured one, by 0.35 eV on average.", "The remaining notes are on the crystal's structure and ground state.", "In an intermetallic compound, boride, carbide or silicide of a transition metal, the gap in r²SCAN can be too wide as well as too narrow."], "values": {"refractive_index_at_long_wavelengths": 4.57, "electronic_permittivity": 20.9, "refractive_index_at_589_nm": 5.57, "refractive_index_at_589_nm_by_polarisation": {"along a": 5.71, "along b": 6.2, "along c": 4.75}, "birefringence_at_long_wavelengths": 0.243, "birefringence_at_589_nm": 1.453, "abbe_number": null, "onset_of_direct_absorption_at_1_per_μm_eV": 1.5, "onset_above_band_gap_eV": 0.63, "onset_of_direct_absorption_at_10_per_μm_eV": 1.73, "direct_absorption_at_589_nm_per_μm": 51, "efficiency_of_an_ideal_solar_cell_0.5_μm_thick_by_direct_absorption_percent": 16.4}, "structure": {"cell": {"a": 11.462, "b": 9.248, "c": 5.726}, "sites": [["Ru", "4c", 0, 0.0434, 0.25], ["Ru", "4c", 0, 0.5741, 0.25], ["Ru", "8d", 0.2462, 0.1877, 0.2414], ["Ge", "8d", 0.074, 0.2158, 0.9591], ["Ge", "8d", 0.1344, 0.3989, 0.4025], ["Ge", "8d", 0.1749, 0.0666, 0.5878]], "relaxed_in": "r²SCAN", "starting_structure": "a calculated one from the Materials Project"}, "ground_state": {"method": "r²SCAN", "program": "dft", "energy_above_hull_meV_per_atom": 0, "magnetic_order": "none"}, "notes_on_the_results": {"notes": ["Every transition is moved up by 0.34 eV, which makes the least direct gap 0.87 eV, as in HSE06. That is also its band gap.", "The transition across r²SCAN's least direct gap, at Γ, is forbidden or nearly so: its Kane energy 2|p|²/m is under 0.01 eV. The first transition at that point whose mean Kane energy is 1 eV or more lies 0.69 eV higher.", "Direct absorption that is under 1 per μm, but can still matter in a thick piece, begins at the least direct gap of 0.87 eV.", "Some polarisation reaches 1 per μm at 1.47 eV, and at 1.57 eV all of them do, a spread of 0.10 eV. By axis, it is first reached at 1.48 eV along a, 1.57 eV along b and 1.47 eV along c.", "Up to 8 eV, the mean ε₂, smoothed, has peaks of 26 at 2.1 eV and 20 at 5.6 eV.", "Light of 589 nm lies above the direct gap, so the index there is the real part of a complex one, which we haven't tested and which can change fast with the wavelength. The mean index doesn't rise from 656 nm to 486, where it is 6.18 and 4.57, so it has no Abbe number.", "Sunlight (AM1.5G) offers 52.1 mA/cm² above the band gap of 0.87 eV, of which a film 500 nm thick on a mirror, with no reflection at its front, absorbs 31.2. With only the radiative loss of a perfect absorber with that gap, a film's efficiency would be 16.4%."]}, "run_times": {"this_property": ["HSE06 single point with band energies (40 atoms, 16 k-points, bands at 2 k-points): 64 s on 32 vCPUs (AMD EPYC).", "r²SCAN single point with independent-particle optics, 2 runs (40 atoms, 48 k-points): 76 s (1 k-point for the optics, 132 empty bands) and 39 min (206 empty bands) on 16 vCPUs (AMD EPYC).", "Together these used 11 vCPU-hours."]}}